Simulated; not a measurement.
{"formula": "RhPS", "space_group": "Pca2_1", "property": "Raman spectrum", "method": {"name": "harmonic modes at Γ, from force constants, Born charges and Raman tensors by perturbation theory in r²SCAN, with Placzek's formula for a powder's areas at 532 nm and 300 K, off resonance", "program": "The DFT code, with our own scripts for the modes, their symmetries and their areas", "known_error": "In our tests on 40 insulators, half of 110 measured Raman lines were met within 1.4%, and nine in ten within 7%; the line of largest area was the one that is measured strongest in 8 of 10 crystals (whose spectra we took from memory), and no efficiency was set against a measured one."}, "notes": ["Strongest means of largest area. Widths aren't calculated, and a narrow line may stand taller.", "Only a few kinds of bond are examined in naming a mode's motion, so it may also stretch others.", "Stability away from Γ wasn't calculated.", "The remaining notes are on the crystal's structure and ground state.", "The gap in r²SCAN is typically 20 to 30% too narrow, by our tests."], "caution": "Some of these results are doubtful; see the notes after them.", "structure": {"cell": {"a": 5.661, "b": 5.698, "c": 5.641}, "sites": [["Rh", "4a", 0.0091, 0.2408, 0], ["P", "4a", 0.1094, 0.1342, 0.387], ["S", "4a", 0.1096, 0.6431, 0.1043]], "relaxed_in": "r²SCAN", "starting_structure": "a calculated one from the Open Quantum Materials Database"}, "values": {"lines_allowed_by_symmetry": 33, "strongest_line_cm-1": 434, "strongest_line_percent_of_area": 35, "strongest_line_efficiency_1e-9_per_cm_per_sr": 3800, "total_efficiency_1e-9_per_cm_per_sr": 11000, "lines": [{"frequency_cm-1": 168, "symmetry": "A2", "area_percent_of_strongest": "<1", "kinetic_energy_and_motion": "Rh 81%"}, {"frequency_cm-1": 170, "symmetry": "A1", "area_percent_of_strongest": 4, "kinetic_energy_and_motion": "Rh 78%"}, {"frequency_cm-1": 171, "symmetry": "B1", "area_percent_of_strongest": "<1", "kinetic_energy_and_motion": "Rh 78%"}, {"frequency_cm-1": 172, "symmetry": "B2", "area_percent_of_strongest": "<1", "kinetic_energy_and_motion": "Rh 79%"}, {"frequency_cm-1": 185, "symmetry": "A2", "area_percent_of_strongest": 6, "kinetic_energy_and_motion": "Rh 81%"}, {"frequency_cm-1": 187, "symmetry": "A2", "area_percent_of_strongest": 3, "kinetic_energy_and_motion": "Rh 81%"}, {"frequency_cm-1": 224, "symmetry": "B2", "area_percent_of_strongest": "<1", "kinetic_energy_and_motion": "Rh 97%"}, {"frequency_cm-1": 225, "symmetry": "B1", "area_percent_of_strongest": "<1", "kinetic_energy_and_motion": "Rh 97%"}, {"frequency_cm-1": 227, "symmetry": "A1", "area_percent_of_strongest": 3, "kinetic_energy_and_motion": "Rh 98%"}, {"frequency_cm-1": 301, "symmetry": "A2", "area_percent_of_strongest": "<1", "kinetic_energy_and_motion": "S 42%, P 39%, Rh 19%"}, {"frequency_cm-1": 311, "symmetry": "A1", "area_percent_of_strongest": "<1", "kinetic_energy_and_motion": "S 47%, P 32%, Rh 21%"}, {"frequency_cm-1": 314, "symmetry": "B2", "area_percent_of_strongest": "<1", "kinetic_energy_and_motion": "S 47%, P 32%, Rh 21%"}, {"frequency_cm-1": 315, "symmetry": "B1", "area_percent_of_strongest": 2, "kinetic_energy_and_motion": "S 47%, P 30%, Rh 22%"}, {"frequency_cm-1": 322, "symmetry": "A1", "area_percent_of_strongest": 5, "kinetic_energy_and_motion": "S 95%"}, {"frequency_cm-1": 328, "symmetry": "A2", "area_percent_of_strongest": "<1", "kinetic_energy_and_motion": "S 88%"}, {"frequency_cm-1": 330, "symmetry": "A1", "area_percent_of_strongest": 12, "kinetic_energy_and_motion": "S 73%"}, {"frequency_cm-1": 332, "symmetry": "B2", "area_percent_of_strongest": 7, "kinetic_energy_and_motion": "S 88%"}, {"frequency_cm-1": 335, "symmetry": "B1", "area_percent_of_strongest": 4, "kinetic_energy_and_motion": "S 80%"}, {"frequency_cm-1": 338, "symmetry": "A2", "area_percent_of_strongest": 8, "kinetic_energy_and_motion": "S 80%"}, {"frequency_cm-1": 341, "symmetry": "B1", "area_percent_of_strongest": 12, "kinetic_energy_and_motion": "S 80%"}, {"frequency_cm-1": 346, "symmetry": "B2", "area_percent_of_strongest": 4, "kinetic_energy_and_motion": "S 75%, Rh 23%"}, {"frequency_cm-1": 370, "symmetry": "A1", "area_percent_of_strongest": 51, "kinetic_energy_and_motion": "P 90%"}, {"frequency_cm-1": 371, "symmetry": "B2", "area_percent_of_strongest": "<1", "kinetic_energy_and_motion": "P 93%"}, {"frequency_cm-1": 378, "symmetry": "A2", "area_percent_of_strongest": "<1", "kinetic_energy_and_motion": "P 91%"}, {"frequency_cm-1": 382, "symmetry": "A1", "area_percent_of_strongest": 26, "kinetic_energy_and_motion": "P 80%, Rh 19%"}, {"frequency_cm-1": 385, "symmetry": "B1", "area_percent_of_strongest": 9, "kinetic_energy_and_motion": "P 80%, Rh 18%"}, {"frequency_cm-1": 420, "symmetry": "B1", "area_percent_of_strongest": 3, "kinetic_energy_and_motion": "P 85%"}, {"frequency_cm-1": 423, "symmetry": "A2", "area_percent_of_strongest": 2, "kinetic_energy_and_motion": "P 82%"}, {"frequency_cm-1": 429, "symmetry": "B2", "area_percent_of_strongest": 20, "kinetic_energy_and_motion": "P 76%"}, {"frequency_cm-1": 434, "symmetry": "A1", "area_percent_of_strongest": 100, "kinetic_energy_and_motion": "P 51%, S 49%; stretches P–S"}, {"frequency_cm-1": 465, "symmetry": "B1", "area_percent_of_strongest": "<1", "kinetic_energy_and_motion": "P 54%, S 46%; stretches P–S"}, {"frequency_cm-1": 466, "symmetry": "A2", "area_percent_of_strongest": "<1", "kinetic_energy_and_motion": "P 53%, S 47%; stretches P–S"}, {"frequency_cm-1": 469, "symmetry": "B2", "area_percent_of_strongest": "<1", "kinetic_energy_and_motion": "P 60%, S 38%; stretches P–S"}], "optical_modes_by_where_symmetry_allows_them": {"Raman": "9A2", "Raman and infrared": "8A1 + 8B1 + 8B2"}, "mean_electronic_permittivity": 15.19}, "ground_state": {"method": "r²SCAN", "program": "dft", "energy_above_hull_meV_per_atom": 0, "magnetic_order": "none"}, "notes_on_the_results": {"notes": ["In the vibration at 434 cm⁻¹, with the largest move of an atom taken as 0.1 Å, the first-order changes of length include +0.20 Å for P–S (2.16 Å long), −0.03 to −0.02 Å for Rh–P (2.33 to 2.34 Å long) and −0.03 to −0.02 Å for Rh–S (2.42 to 2.43 Å long).", "With a least direct gap of only 1.96 eV in r²SCAN, the Raman strengths are rough, and in our test a gap of 1.2 eV gave ZnO the wrong strongest line. They grow fast as a gap narrows, so any error in the gap shows in them, and a laser of 2.33 eV that is near the real gap, or above it, gives other strengths, by resonance.", "Polar modes are given at their transverse frequencies, with only the Raman area that is scattered within about 15 cm⁻¹ of those. Their longitudinal and oblique waves scatter at other frequencies, up to 483 cm⁻¹, and are left out of the lines, the total and the shares."]}, "run_times": {"this_property": ["r²SCAN DFPT Γ-point phonons, permittivity and Born charges with their ground state (12 atoms, 96 k-points, further k-points of its own for the field's response): 50 s on 16 vCPUs (AMD EPYC).", "r²SCAN DFPT Raman tensors and χ⁽²⁾ with their ground state (12 atoms, 4×4×4 k-mesh, 6×6×6 k-mesh for the density and further k-points of its own for the field's response): 3.7 min on 16 vCPUs (AMD EPYC).", "Together these used 72 vCPU-minutes."]}}